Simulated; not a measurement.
{"formula": "Rb3Y3HfS8", "space_group": "R-3m", "property": "relaxed structure and formation energy", "method": {"name": "r²SCAN+rVV10", "program": "dft"}, "notes": ["A learned potential took the relaxation's first steps, and DFT finished it. No distortion of lower symmetry was looked for, except any that an order of spins or orbitals brings, so the crystal may be unstable against one.", "The values with spin–orbit coupling rest on a further run, with no atom moved. All the others leave it out.", "The hull is built from a list of measured and predicted phases of these elements, in the same method. Most of those were relaxed by a learned potential and then loosely by DFT, which in a few left the potential's cell as it was.", "In our tests the cohesive energies of 22 transition metals missed by 0.4 eV per atom on average, and a compound carries its elements' errors in proportion.", "A label such as S1 counts that element's sites, in the structure's order.", "Our list of phases has no other structure of this formula, so none was compared.", "The gap in r²SCAN+rVV10 is typically 20 to 30% too narrow, by our tests."], "values": {"formation_energy_eV_per_atom": -2.113, "energy_above_hull_meV_per_atom": 3, "cohesive_energy_eV_per_atom": 5.23, "band_gap_eV": 2.31, "gap_is_direct": true, "least_direct_gap_eV": 2.31, "density_g_per_cm3": 3.81, "volume_Å3_per_atom": 27.8, "magnetic_order": "none", "formation_energy_with_spin_orbit_eV_per_atom": -2.112, "band_gap_with_spin_orbit_eV": 2.26, "least_direct_gap_with_spin_orbit_eV": 2.26, "dimensions_of_bonding": 3, "is_polar": false, "nearest_neighbours_Å": {"Hf–S": 2.58, "Y–S": 2.72, "Rb–S": 3.29}, "neighbours": {"Rb": "6 S at 3.29 Å", "Y": "6 S (2 at 2.72 and 4 at 2.75 Å) [YS₆ octahedron, angles 81 to 99°]", "Hf": "6 S at 2.58 Å [HfS₆ octahedron]", "S1": "3 Y at 2.72 Å and 3 Rb at 3.29 Å", "S2": "1 Hf at 2.58 Å, 2 Y at 2.75 Å and 2 Rb at 3.29 Å"}, "shortest_distances_of_other_pairs_Å": {"Rb–Rb": 3.94, "Y–Y": 3.94, "Y–Hf": 3.94}, "lowest_mixture_of_other_formulas": [{"formula": "Rb2Y2HfS6", "space_group": "C2/m", "share_of_atoms": 0.733, "formation_energy_eV_per_atom": -2.092, "structure_is_from": "Alexandria"}, {"formula": "RbYS2", "space_group": "R-3m", "share_of_atoms": 0.267, "formation_energy_eV_per_atom": -2.182, "structure_is_from": "the Materials Project"}], "energy_above_that_mixture_meV_per_atom": 3}, "structure": {"cell": {"a": 7.887, "c": 23.224}, "sites": [["Rb", "9d", 0.5, 0, 0.5], ["Y", "9e", 0.5, 0, 0], ["Hf", "3a", 0, 0, 0], ["S", "6c", 0, 0, 0.269], ["S", "18h", 0.1572, 0.8428, 0.0618]], "relaxed_in": "r²SCAN+rVV10", "before_relaxation": {"source": "a calculated one from the Alexandria database", "space_group": "R-3m", "cell": {"a": 7.953, "c": 23.518}, "sites": [["Rb", "9d", 0.5, 0, 0.5], ["Y", "9e", 0.5, 0, 0], ["Hf", "3a", 0, 0, 0], ["S", "6c", 0, 0, 0.2695], ["S", "18h", 0.1568, 0.8432, 0.0611]]}}, "notes_on_the_results": {"notes": ["Through its 6 S, Y shares edges with 4 Y and 2 Hf. Through its 6 S, Hf shares edges with 6 Y. That count leaves out Rb.", "The formation energy is relative to bcc Rb, hcp Y (ferromagnetic in r²SCAN+rVV10, unlike the real metal; the moments lower that metal by about 40 meV per Y atom), hcp Hf and orthorhombic S₈.", "The relaxed crystal is itself among the listed phases, one from Alexandria.", "No moments survive from a start with parallel spins.", "The band gap is direct, at Γ."], "on_the_method": {"known_error": "On compounds with a large volume per atom in our tests, it missed measured formation enthalpies by 0.06 eV per atom and volumes by 1.7% on average. Its competing phases and elements may have used any of our builds. Put on one zero, their energies agreed within 0.13 meV per atom in nine of ten, but about one magnetic run in fifty ended in another state."}}, "run_times": {"relaxation_and_ground_state": ["The learned potential PET-MAD, first guess at the structure, which DFT may not use (15 atoms): 11 s on 4 vCPUs (Intel Xeon).", "r²SCAN+rVV10 single point, 3 runs (15 atoms): from 8 s (16 k-points) to 20 s (100 k-points) on 4 vCPUs, summing to 43 s.", "r²SCAN+rVV10 relaxation (15 atoms, 25 k-points, 5 steps): 12 s on 16 vCPUs (AMD EPYC).", "r²SCAN+rVV10 single point with band energies (15 atoms, 25 k-points, bands at 38 k-points): 4 s on 16 vCPUs (AMD EPYC).", "r²SCAN+rVV10 single point with band energies (15 atoms, 25 k-points, bands at 3 k-points): 11 s on 4 vCPUs (Intel Xeon).", "r²SCAN+rVV10+SOC single point with band energies (15 atoms, 16 k-points, bands at 7 k-points): 10 s on 16 vCPUs (Intel Xeon).", "Together these used 11 vCPU-minutes."]}}